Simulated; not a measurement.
{"formula": "V2RhIr", "space_group": "Cmmm", "property": "magnetic ground state among collinear orders", "method": {"name": "r²SCAN", "program": "dft", "known_error": "On metals of V to Ni other than oxides and halides in our tests, it told rightly whether a magnet has a net moment or is an antiferromagnet in 82 of 96, made strong magnets' net moments 14% too large on average, and gave moments to 13 of 22 that have no magnetic order. Its competing phases and elements may have used any of our builds. Put on one zero, their energies agreed within 0.13 meV per atom in nine of ten, but about one magnetic run in fifty ended in another state."}, "notes": ["The moments are spins alone, and a site's is that within a sphere whose radius is about 0.4 of its atom's shortest bond.", "A label such as V3 counts that element's sites, in the structure's order.", "The values with spin–orbit coupling rest on a further run, with no atom moved and the spins started along c. All the others leave it out.", "Plain r²SCAN's moments in the antiferromagnetic metals that we tested were about right where the measured ones are large, but 1 to 2 μB too high where those are about 2 μB or less. Plain r²SCAN also gives moments, small or large, to many metals that have no magnetic order."], "caution": "Some of these results are doubtful; see the notes after them.", "values": {"magnetic_order": "antiferromagnetic", "kind_of_order_is_decided_in_this_method": true, "net_moment_μB_per_formula_unit": 0.0, "site_moments_μB": {"V3": [0.74, -0.74]}, "with_spin_orbit": {"sizes_of_spin_moments_μB": {"V": {"from": 0.0, "to": 0.74}}}, "without_it_on_the_same_k_points": {"sizes_of_spin_moments_μB": {"V": {"from": 0.0, "to": 0.75}}}, "list_of_orders": [{"order": "the ground state's order (spins opposed in all of the V3–V3 pairs at 3.27 Å and all at 3.60 Å)", "energy_meV_per_magnetic_atom": -6.9}, {"order": "spins opposed in all of the V3–V3 pairs at 3.27 Å and none at 3.60 Å", "energy_meV_per_magnetic_atom": -3.6}, {"order": "no moments", "energy_meV_per_magnetic_atom": 0}]}, "structure": {"cell": {"a": 7.101, "b": 7.724, "c": 3.97}, "sites": [["V", "2a", 0, 0, 0], ["V", "2b", 0.5, 0, 0], ["V", "4j", 0, 0.2124, 0.5], ["Rh", "4e", 0.25, 0.25, 0], ["Ir", "4h", 0.2796, 0, 0.5]], "relaxed_in": "r²SCAN", "starting_structure": "a calculated one, made by putting other elements into a structure from the Materials Project or the Crystallography Open Database and relaxing it with the learned potential PET-OMat"}, "ground_state": {"method": "r²SCAN", "program": "dft", "energy_above_hull_meV_per_atom": 21}, "notes_on_the_results": {"notes": ["By their coarse meshes of k-points, the list's energies can be several meV off.", "Spins are opposed in all of the V3–V3 pairs at 3.28 Å and in all at 3.60 Å. The spins form alternating (110) layers, 2.2 to 3.0 Å apart. DFT often gives a metal weak moments that the real one lacks, so this one's may not be real.", "This is the lowest state found from 12 collinear starts. The list's distances and energies, per magnetic atom, are from rougher runs with fewer k-points, on the structure relaxed from parallel spins. With the two compared states relaxed and with the full k-points, this state lies 8.2 meV per magnetic atom below the state without moments. The atoms that count as magnetic here are half of the V."]}}